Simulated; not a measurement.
{"step": "Mo(C2H5)Cl3* + H* → MoCl3* + C2H6*", "face": "Mo(110)", "about": "Part of a network of reactions for the thermal atomic layer deposition of Mo on itself. The slab was cut from the crystal at rev-vdW-DF2's lattice (a = 3.149 Å), and is 6.7 Å thick, with its lowest 50% of atoms held. In rev-vdW-DF2's tests of this slab with Cl, CO and an adatom, a finer k-mesh than the energies' moved an energy of adsorption by up to 0.03 eV (1.5%), a wider cell (where the site was the same) by 0.02 eV (0.8%), and more held layers by 0.02 eV (0.9%), where the percentages are of those energies' mean size. ", "method": "Plane-wave PAW DFT in our DFT code. rev-vdW-DF2 made the structures and vibrations, from starts that learned potentials proposed, and r²SCAN+rVV10, optB88-vdW and RPBE are single points on those structures. optB88-vdW is close kin to rev-vdW-DF2, so their agreement shows little, and RPBE has no dispersion, so it binds large fragments too weakly. A star marks what is adsorbed. Each fragment is alone in its cell on a clean face, where a film that grows is crowded and rough. Energies are electronic, with no zero-point energy unless they say so. The slab is Mo64, with its lowest 32 atoms held, in a cell of 1.12 nm² by 27.5 Å, with a dipole correction. Its k-mesh is 2×2 shifted for structures and 3×3 for energies, which are extrapolated from a Gaussian smearing of 0.2 eV. Each energy had a search for lower electronic states. rev-vdW-DF2's also tested for a magnet, and the other methods have spin only where it found one. Wavenumbers are with the slab held still, so by the reduced mass the stretch of a bond to one of its atoms is too low, by up to about half where that atom is much the lighter. Reactants and products are each at their lowest found, and apart, from runs that aren't among those timed here. Atoms count as bonded within 1.22 times the sum of their covalent radii plus 0.1 Å, and hollows of different stacking aren't told apart.", "search": "The learned potential PET-MAD began 36 scans and 80 guesses with the bonds half made, and refined the lowest, which it also tried at 24 other places. Another learned potential climbed from 32 copies of the lowest tops. A second search began from a low pose of Mo(C2H5)Cl3* that DFT had relaxed. DFT tried 4 of the lowest paths, and a lower one may exist. Moves between sites and conformers are taken to be faster than the step. One calculator jumped between all these structures, which is the likely cause of any warning on its trajectory's energy.", "known_errors": ["Against 15 barriers of small molecules on Ru, Rh, Ir and NiAl, derived from measurements (three are those of functionals that match molecular beams, one of them RPBE), the mean absolute error was 0.41 eV (46% of the mean size) in rev-vdW-DF2, 0.50 (55%) in r²SCAN+rVV10, 0.35 (39%) in optB88-vdW and 0.16 (18%) in RPBE. On average rev-vdW-DF2 put the 7 from the gas 0.56 eV (77%) too low, the 5 splittings on the surface 0.29 eV (31%) too low and the 3 recombinations 0.28 eV (22%) too high. In rev-vdW-DF2, 29 differences between them of over 0.2 eV (0.87 on average) were 58% off, and 86% had the right sign. So rev-vdW-DF2 missed our pass mark (0.2 eV and 25%, with differences under 50% off and 85% right in sign). RPBE met it. Trends between faces are barely tested. No measured case had a halogen, a precursor or a large ligand, or was on Mo or a silicide.", "In all 26 whole reactions that were checked against tabulated enthalpies (of metal halides, carbonyls and RuO₄), all four methods put the way from the gaseous precursor to the film too far uphill, by a mean 1.6 to 1.9 eV a molecule (47% to 57% of the mean size). Their spread doesn't show this error, and how it's shared among the steps is unknown.", "A random 162 steps were searched again on PET-MAD alone, about three times as hard and from another seed. In rev-vdW-DF2 its top was over 0.1 eV lower (about 14% of a typical barrier) in 24, and that much higher in 11. Only 10 of the lower ones were converged saddles that lead to the products, and those were at most 0.5 eV lower.", "As a test of the program alone, VASP made r²SCAN+rVV10 single points on the same structures for 1099 steps of smaller fragments without spin. Its barriers differed from our DFT code's by a mean 0.004 eV (0.6% of their mean size), and by at most 0.03."], "outcome": "The top is a saddle that was converged on DFT's forces, with a negative curvature along its mode. DFT relaxations from its two sides gave the structures before and after it. Those could stop at 0.05 eV/Å, so either may be a shelf and no true minimum.", "top_above_the_reactants_eV": {"rev-vdW-DF2": 0.98, "r²SCAN+rVV10": 0.97, "optB88-vdW": 1.01, "RPBE": 0.98, "range": "0.04 eV, 4% of their mean size (0.04 eV without RPBE)"}, "reaction_energy_eV": {"rev-vdW-DF2": 0.99, "r²SCAN+rVV10": 1.07, "optB88-vdW": 0.88, "RPBE": 0.46, "range": "0.61 eV, 72% of their mean size (0.19 eV without RPBE)", "signs": "agree"}, "rates": {"about": "By transition-state theory, at kT/h over the highest in free energy of the top and the two sides, with no tunnelling, diffusion or count of equivalent paths. Where two fragments meet, a constant is per site, and is to be multiplied by both coverages. The adsorbate's atoms vibrate harmonically on a rigid slab, with imaginary modes and those under 50 cm⁻¹ raised to that, which understates the entropy of what is loosely bound.", "°C": [200, 300, 400], "forward": {"rev-vdW-DF2_zero_point_change_to_the_top_eV": 0.02, "rev-vdW-DF2_prefactor_over_the_top_at_300_°C_per_s": "4.2e+13", "log10_rate_constant_per_s": {"rev-vdW-DF2": [2.9, 4.8, 6.2], "r²SCAN+rVV10": [2.4, 4.8, 6.3], "optB88-vdW": [2.6, 4.6, 6.0], "RPBE": [3.0, 4.9, 6.2], "range": [0.6, 0.3, 0.3], "range_without_RPBE": [0.5, 0.2, 0.3]}}, "backward": {"rev-vdW-DF2_zero_point_change_to_the_top_eV": -0.12, "rev-vdW-DF2_prefactor_over_the_top_at_300_°C_per_s": "1.7e+11", "log10_rate_constant_per_s": {"rev-vdW-DF2": [12.5, 12.3, 12.2], "r²SCAN+rVV10": [13.0, 13.1, 12.9], "optB88-vdW": [11.1, 11.1, 11.2], "RPBE": [7.0, 7.8, 8.3], "range": [6.0, 5.3, 4.6], "range_without_RPBE": [1.9, 2.0, 1.7]}}}, "in_rev-vdW-DF2": {"apart": {"Mo(C2H5)Cl3*": "Mo to 4 Mo; C to 1 Mo; H to 1 Mo; Cl to 1 Mo (×2); Cl to 3 Mo", "H*": "H to 3 Mo", "MoCl3*": "Mo to 3 Mo; Cl to 2 Mo (×2)", "C2H6*": "no bond to the slab"}, "along_the_path": {"before": {"eV_against_the_top_on_the_structures_mesh": -0.42, "parting_Mo1–C2_Å": 2.17, "forming_C2–H12_Å": 2.25, "bonded": "Mo to 3 Mo; Cl to 2 Mo (×2); Cl to 3 Mo; H to 2 Mo"}, "top": {"eV_against_the_top_on_the_structures_mesh": 0.0, "parting_Mo1–C2_Å": 2.3, "forming_C2–H12_Å": 1.41, "bonded": "Mo to 3 Mo; Cl to 2 Mo (×2); Cl to 3 Mo"}, "after": {"eV_against_the_top_on_the_structures_mesh": -0.75, "parting_Mo1–C2_Å": 3.17, "forming_C2–H12_Å": 1.11, "bonded": "Mo to 3 Mo; Cl to 3 Mo (×2); Cl to 2 Mo"}}, "at_the_top": {"bonds_to_the_slab_Å": {"Mo1–Mo(s)": [2.57, 2.68, 2.74], "Cl9–Mo(s)": [2.58, 2.66], "Cl10–Mo(s)": [2.6, 2.61], "Cl11–Mo(s)": [2.6, 2.69, 2.78]}, "own_bonds_Å": {"Mo1–C2": 2.3, "Mo1–C5": 2.55, "C2–C5": 1.53, "Mo1–H8": 2.09, "Mo1–Cl9": 2.6, "Mo1–Cl10": 2.47, "Mo1–Cl11": 2.6, "Mo1–H12": 1.82}, "bader_charge_e": -1.32, "bader_charges_e": {"Mo1": 0.71, "C2": -0.18, "C5": -0.02, "Cl9": -0.62, "Cl10": -0.62, "Cl11": -0.62}, "work_function_eV": {"clean": 4.84, "with_it": 3.8}, "d_band_centre_of_the_bonded_atoms_when_clean_eV": -0.21, "largest_move_of_a_slab_atom_Å": 0.16, "wavenumbers_cm-1": "774i 34i 57 72 83 114 122 126 141 170 173 180 187 192 196 228 267 300 368 541 807 966 988 1018 1150 1189 1362 1392 1416 1494 1667 2571 2963 2973 3018 3043", "structure_Å": "Mo1 0.00 0.00 2.09; C2 1.87 0.46 3.34; H3 2.22 1.50 3.45; H4 2.74 -0.21 3.26; C5 0.93 0.05 4.47; H6 0.80 0.85 5.21; H7 1.25 -0.87 4.97; H8 -0.15 -0.17 4.17; Cl9 -2.45 -0.82 2.27; Cl10 -0.80 2.34 2.23; Cl11 0.94 -2.42 2.12; H12 1.70 0.63 1.95; Mo(s) -1.26 -0.78 -0.01; Mo(s) 1.56 -0.70 0.03; Mo(s) 0.65 1.81 0.14; Mo(s) -3.97 -0.66 0.09; Mo(s) -2.16 1.95 0.04; Mo(s) -0.31 -3.31 0.02; Mo(s) 2.46 -3.29 0.07"}}, "notes": ["Past the top further bonds part, to give MoCl2* + C2H6* + Cl*, so the path doesn't end at the equation's products, and any backward rate follows only from detailed balance.", "In r²SCAN+rVV10 the top lies below the reactants or the products, so the barrier is only the rise to the higher of those."], "run_times": ["a search for a fragment's poses with the learned potential PET-MAD (75 atoms): 387 s on 16 vCPUs (AMD EPYC).", "a search for a step's saddles with the learned potential PET-MAD, 2 runs (76 atoms): 3,058 to 4,421 s each on 16 vCPUs (Intel Xeon).", "rev-vdW-DF2 search for a saddle and its ends in our DFT code, with the learned potential PET-MAD choosing the steps, 4 runs (76 atoms): 706 to 4,297 s each on 16 vCPUs (AMD EPYC, Intel Xeon).", "rev-vdW-DF2 relaxation of a slab in our DFT code (64 atoms): 29 s on 16 vCPUs (AMD EPYC).", "rev-vdW-DF2 single point on a slab in our DFT code, with a search for lower electronic states, 3 runs (64 to 76 atoms): 26 to 509 s each on 16 vCPUs (AMD EPYC, Intel Xeon).", "r²SCAN+rVV10 single point on a slab in our DFT code, with a search for lower electronic states, 2 runs (64 to 76 atoms): 130 to 394 s each on 16 vCPUs (AMD EPYC, Intel Xeon).", "optB88-vdW single point on a slab in our DFT code, with a search for lower electronic states, 2 runs (64 to 76 atoms): 62 to 82 s each on 16 vCPUs (AMD EPYC).", "RPBE single point on a slab in our DFT code, with a search for lower electronic states, 2 runs (64 to 76 atoms): 35 to 70 s each on 16 vCPUs (AMD EPYC).", "searches for saddles and their ends with a learned potential, and not DFT (76 atoms): 29 s on one shared H100.", "rev-vdW-DF2 force constants of an adsorbate by finite differences in our DFT code, 2 runs (76 atoms): 623 to 756 s each on 16 vCPUs (AMD EPYC)."]}